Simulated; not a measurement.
{"formula": "CaFe2Al3", "space_group": "Cmcm", "property": "magnetic ground state among collinear orders", "method": {"name": "r²SCAN", "program": "dft", "known_error": "On metals of V to Ni other than oxides and halides in our tests, it told rightly whether a magnet has a net moment or is an antiferromagnet in 82 of 96, made strong magnets' net moments 14% too large on average, and gave moments to 13 of 22 that have no magnetic order. Its competing phases and elements may have used any of our builds. Put on one zero, their energies agreed within 0.13 meV per atom in nine of ten, but about one magnetic run in fifty ended in another state."}, "notes": ["The moments are spins alone, and a site's is that within a sphere whose radius is about 0.4 of its atom's shortest bond.", "A label such as Al2 counts that element's sites, in the structure's order.", "r²SCAN puts the magnetic metals Cr, Fe and Co too low in energy beside many of their compounds, so one that has been made can seem unstable, most of all where that element is among its competing phases.", "Plain r²SCAN's moments in the antiferromagnetic metals that we tested were about right where the measured ones are large, but 1 to 2 μB too high where those are about 2 μB or less. Plain r²SCAN also gives moments, small or large, to many metals that have no magnetic order."], "caution": "Some of these results are doubtful; see the notes after them.", "values": {"magnetic_order": "antiferromagnetic", "kind_of_order_is_decided_in_this_method": true, "net_moment_μB_per_formula_unit": 0.0, "site_moments_μB": {"Fe": [2.31, -2.31], "Al2": [0.06, -0.06, 0.0]}, "list_of_orders": [{"order": "the ground state's order (spins opposed in none of the Fe–Fe pairs at 2.53 Å, half at 4.22 Å and all at 4.28 Å)", "energy_meV_per_magnetic_atom": -41}, {"order": "spins opposed in none of the Fe–Fe pairs at 2.53 Å, all at 4.22 Å and all at 4.28 Å", "energy_meV_per_magnetic_atom": -36}, {"order": "spins opposed in none of the Fe–Fe pairs at 2.53 Å, all at 4.22 Å and none at 4.28 Å", "energy_meV_per_magnetic_atom": -21}, {"order": "spins opposed in none of the Fe–Fe pairs at 2.53 Å, none at 4.22 Å and all at 4.28 Å", "energy_meV_per_magnetic_atom": -15.7}, {"order": "parallel spins", "energy_meV_per_magnetic_atom": 0}, {"order": "spins opposed in all of the Fe–Fe pairs at 2.53 Å, all at 4.22 Å and all at 4.28 Å", "energy_meV_per_magnetic_atom": 125}]}, "structure": {"cell": {"a": 9.998, "b": 8.32, "c": 5.063}, "sites": [["Ca", "4c", 0, 0.1595, 0.25], ["Fe", "8e", 0.2876, 0, 0], ["Al", "4c", 0, 0.5483, 0.25], ["Al", "8g", 0.2013, 0.7653, 0.25]], "relaxed_in": "r²SCAN", "starting_structure": "a calculated one from the Alexandria database"}, "ground_state": {"method": "r²SCAN", "program": "dft", "energy_above_hull_meV_per_atom": 77}, "notes_on_the_results": {"notes": ["By their coarse meshes of k-points, the list's energies can be several meV off.", "Spins are parallel out to 2.53 Å, and opposed in half of the Fe–Fe pairs at 4.23 Å and in all at 4.25 Å. The spins form (110) layers 2.7 to 3.7 Å apart, two up and two down.", "This is the lowest state found from 23 collinear starts. The list's distances and energies, per Fe, are from rougher runs with fewer k-points, on the structure relaxed from parallel spins. With the two compared states relaxed and with the full k-points, this state lies 46 meV per Fe below parallel spins. The list leaves out further states, from −2.9 up.", "In its magnetic order, a distortion strains the crystal by up to 0.5% and shifts atoms by up to 0.01 Å, which is averaged out in the structure that is given."]}}